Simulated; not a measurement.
{"pair": "Cu–Cd", "atomic_numbers": [29, 48], "series": ["Short-range repulsion between Cu and another atom", "Short-range repulsion between Cd and another atom"], "about": "The energy of two neutral atoms as they're pushed together, over that of the separate atoms in the same method. It sets how an ion scatters and slows in plasma etching, sputtering and implantation. Each value is that of the lowest electronic state found with the nuclei at rest. A real collision can be too fast to stay in that state, and can eject electrons, and in a solid the neighbours change the last few eV.", "method": "All-electron calculations in PySCF, spin-unrestricted, with scalar relativity (spin-free X2C), Gaussian nuclei, density fitting and no spin–orbit coupling. The basis is Dyall's uncontracted all-electron triple-zeta one, to which we added even-tempered diffuse functions, and d and f functions in its gaps. It has no counterpoise correction. Of the functionals, r²SCAN is the main one, and only ωB97M-V has a term for dispersion.", "search": "At each distance r²SCAN searched the spins and the numbers of filled σ, π, δ and φ orbitals, in the like double-zeta basis, with real orbitals and the symmetry C2v. It moved one electron at a time, tried the neighbouring distances' configurations and orbitals, and tried opposite spins on the two atoms. The other methods ranked up to twelve of its configurations within 2 eV of its lowest, in that basis. Its own lowest few and each of theirs were then run in the triple-zeta basis, where each method gives its lowest. They all start from r²SCAN's orbitals, so they can miss a state that it puts higher or lacks, as where Hartree–Fock would part the two spins further, or slide into another of the same symmetry. No solution's stability was tested, so one may be a saddle point, and too high. For each free atom, up to eight within 2 eV were run in every method. A d-block atom was also run from every high-spin filling of its s and d orbitals, and of their hybrids. Under about 100 eV, Hartree–Fock then made a like search of its own for the pair, and gives the lower of its two results. MP2 and CCSD(T) weren't run on that search's states.", "correlated_methods": "CCSD(T) is unrestricted MP2 in the triple-zeta basis, plus the difference between CCSD(T) and MP2 in the double-zeta one, without its highest empty orbitals. For the pair it's the lowest over the configurations that are lowest in r²SCAN, ωB97M-V or MP2. A run with an amplitude over 0.6 has broken down, and isn't counted, for the pair or for an atom. CCSD(T) also needs the same Hartree–Fock determinant in both bases. So under 100 eV it isn't given where a jump in the difference between their MP2 correlation energies suggests otherwise, as at about 0.2% of points. MP2 and CCSD(T) correlate the outer 23 of the 77 electrons, and are given only at distances where a gap still lies between those and the rest. In MP2 tests of four heavy pairs that freeze shallow shells, that raised the repulsion by up to 4% at 20 to 110 eV, and by up to 16% at a few eV.", "formulas": "ZBL, Kr–C and Molière aren't calculations of this pair. They're the general screened Coulomb formulas that simulators of sputtering and implantation use, with the last two on Firsov's screening length, as in SDTrimSP's manual (Mutzke et al., report IPP 2019-02).", "numerical_checks": "A sample of 89 pairs was searched again, about twice as widely. Atoms with open d shells are the hardest to search, and there is one such atom in 39 of those pairs, and two in 14. Of the sample's 1845 distances, the second search was over 0.05 eV lower at 5 (at worst by 0.08 eV, for Mg–La at 2.2 Å, or 4% of its energy of 2.11 eV), and the first at 4 (at worst by 0.12 eV, for Br–Zr at 2 Å, or 7.1% of its energy of -1.67 eV). At 24 test geometries of 12 pairs, a much finer grid, exact integrals on the same density, and dropping fewer nearly dependent functions each moved r²SCAN's repulsion by at most 0.004 eV, and at most 0.7%.", "lab_check": "This sort of pair hasn't been checked against measurements, which we have only for pairs of noble gases. Pairs of noble gases missed our check against 26 curves of 14 pairs, which were fitted to the scattering of fast beams between 1954 and 1974, and mostly come from one review (Leonas, Sov. Phys. Usp. 15, 266 (1973)). At the middles of those curves, from 0.4 to 78 eV, r²SCAN's closest approach is off by a mean 5.4% (the mark was 5%, the signed mean is +3.7% and the worst 13%), CCSD(T)'s by 5.4% and the ZBL formula's by 9.7%. In its changes between pairs, of a mean 0.61 Å, r²SCAN is off by 21% (the mark was a third), with the right sign in 219 of the 222 over 0.1 Å.", "free_atoms_in_r²SCAN": {"Cu": {"spin": 1, "highest_filled_level_eV": -4.91}, "Cd": {"spin": 0, "highest_filled_level_eV": -5.84}}, "energies_eV": [{"distance_Å": 0.3, "r²SCAN": 8713.2, "LDA": 8693.5, "PBE0": 8708.7, "ωB97M-V": 8713.3, "Hartree–Fock": 8719.6, "ZBL": 8861.5, "Kr–C": 8569.0, "Molière": 9006.5}, {"distance_Å": 0.35, "r²SCAN": 5850.9, "LDA": 5834.1, "PBE0": 5846.9, "ωB97M-V": 5850.9, "Hartree–Fock": 5855.1, "ZBL": 5959.9, "Kr–C": 5769.5, "Molière": 6331.4}, {"distance_Å": 0.4, "r²SCAN": 4071.5, "LDA": 4057.5, "PBE0": 4068.5, "ωB97M-V": 4072.2, "Hartree–Fock": 4075.6, "ZBL": 4147.4, "Kr–C": 4009.2, "Molière": 4592.3}, {"distance_Å": 0.45, "r²SCAN": 2937.5, "LDA": 2926.2, "PBE0": 2935.9, "ωB97M-V": 2938.9, "Hartree–Fock": 2942.8, "ZBL": 2966.0, "Kr–C": 2857.8, "Molière": 3406.3}, {"distance_Å": 0.5, "r²SCAN": 2113.2, "LDA": 2104.3, "PBE0": 2111.7, "ωB97M-V": 2114.1, "Hartree–Fock": 2115.5, "ZBL": 2168.8, "Kr–C": 2080.5, "Molière": 2568.6}, {"distance_Å": 0.6, "r²SCAN": 1109.9, "LDA": 1104.2, "PBE0": 1109.2, "ωB97M-V": 1110.9, "Hartree–Fock": 1111.1, "ZBL": 1221.8, "Kr–C": 1160.2, "Molière": 1512.3}, {"distance_Å": 0.7, "r²SCAN": 631.1, "LDA": 627.2, "PBE0": 631.0, "ωB97M-V": 632.2, "Hartree–Fock": 632.6, "ZBL": 725.3, "Kr–C": 681.9, "Molière": 919.3}, {"distance_Å": 0.8, "r²SCAN": 383.7, "LDA": 380.8, "PBE0": 384.1, "ωB97M-V": 385.0, "Hartree–Fock": 385.4, "MP2": 386.1, "CCSD(T)": 385.8, "ZBL": 447.7, "Kr–C": 416.7, "Molière": 571.3}, {"distance_Å": 0.9, "r²SCAN": 241.4, "LDA": 239.3, "PBE0": 241.9, "ωB97M-V": 242.8, "Hartree–Fock": 243.6, "MP2": 243.5, "CCSD(T)": 243.4, "ZBL": 284.8, "Kr–C": 262.1, "Molière": 360.8}, {"distance_Å": 1.0, "r²SCAN": 154.2, "LDA": 152.5, "PBE0": 154.9, "ωB97M-V": 155.5, "Hartree–Fock": 156.6, "MP2": 155.9, "CCSD(T)": 156.0, "ZBL": 185.8, "Kr–C": 168.5, "Molière": 230.8}, {"distance_Å": 1.1, "r²SCAN": 98.97, "LDA": 97.2, "PBE0": 99.91, "ωB97M-V": 100.4, "Hartree–Fock": 102.2, "MP2": 100.2, "CCSD(T)": 100.6, "ZBL": 123.8, "Kr–C": 110.1, "Molière": 149.1}, {"distance_Å": 1.2, "r²SCAN": 63.03, "LDA": 61.61, "PBE0": 63.9, "ωB97M-V": 64.33, "Hartree–Fock": 66.24, "MP2": 63.69, "CCSD(T)": 64.2, "ZBL": 84.13, "Kr–C": 72.91, "Molière": 97.14}, {"distance_Å": 1.3, "r²SCAN": 39.83, "LDA": 38.62, "PBE0": 40.59, "ωB97M-V": 40.97, "Hartree–Fock": 42.72, "MP2": 40.22, "CCSD(T)": 40.6, "ZBL": 58.16, "Kr–C": 48.75, "Molière": 63.73}, {"distance_Å": 1.4, "r²SCAN": 25.02, "LDA": 24.02, "PBE0": 25.74, "ωB97M-V": 26.06, "Hartree–Fock": 27.61, "MP2": 25.38, "CCSD(T)": 25.69, "ZBL": 40.85, "Kr–C": 32.85, "Molière": 42.06}, {"distance_Å": 1.5, "r²SCAN": 15.58, "LDA": 14.74, "PBE0": 16.26, "ωB97M-V": 16.52, "Hartree–Fock": 18.0, "MP2": 15.94, "CCSD(T)": 16.21, "ZBL": 29.11, "Kr–C": 22.29, "Molière": 27.9}, {"distance_Å": 1.6, "r²SCAN": 9.525, "LDA": 8.804, "PBE0": 10.16, "ωB97M-V": 10.37, "Hartree–Fock": 11.82, "MP2": 9.875, "CCSD(T)": 10.12, "ZBL": 21.02, "Kr–C": 15.2, "Molière": 18.59}, {"distance_Å": 1.8, "r²SCAN": 3.106, "LDA": 2.559, "PBE0": 3.654, "ωB97M-V": 3.786, "Hartree–Fock": 5.169, "MP2": 3.454, "CCSD(T)": 3.654, "ZBL": 11.36, "Kr–C": 7.161, "Molière": 8.348}, {"distance_Å": 2.0, "r²SCAN": 0.483, "LDA": 0.058, "PBE0": 0.939, "ωB97M-V": 1.016, "Hartree–Fock": 2.282, "MP2": 0.83, "CCSD(T)": 0.976, "ZBL": 6.38, "Kr–C": 3.42, "Molière": 3.795}, {"distance_Å": 2.2, "r²SCAN": -0.506, "LDA": -0.841, "PBE0": -0.138, "ωB97M-V": -0.096, "Hartree–Fock": 1.019, "MP2": -0.155, "CCSD(T)": -0.071, "ZBL": 3.698, "Kr–C": 1.65, "Molière": 1.743}, {"distance_Å": 2.4, "r²SCAN": -0.787, "LDA": -1.058, "PBE0": -0.499, "ωB97M-V": -0.474, "Hartree–Fock": 0.482, "MP2": -0.436, "CCSD(T)": -0.41, "ZBL": 2.196, "Kr–C": 0.803, "Molière": 0.807}], "closest_approach": {"about": "The turning point of a head-on collision with that energy in the centre-of-mass frame, by interpolating each method's energies.", "values": [{"energy_eV": 1, "distance_Å": {"r²SCAN": 1.942, "LDA": 1.9, "PBE0": 1.993, "ωB97M-V": 2.002, "Hartree–Fock": 2.205, "MP2": 1.979, "CCSD(T)": 1.997, "ZBL": 2.716, "Kr–C": 2.339, "Molière": 2.344}, "formulas'_errors_in_%_of_r²SCAN's_distance": {"ZBL": 39.9, "Kr–C": 20.5, "Molière": 20.7}, "of_the_methods_but_Hartree–Fock": {"spread_in_%_of_r²SCAN's_distance": 5.2, "against_ZBL": "all stop the atoms closer together"}}, {"energy_eV": 3, "distance_Å": {"r²SCAN": 1.805, "LDA": 1.778, "PBE0": 1.834, "ωB97M-V": 1.841, "Hartree–Fock": 1.933, "MP2": 1.824, "CCSD(T)": 1.835, "ZBL": 2.279, "Kr–C": 2.036, "Molière": 2.06}, "formulas'_errors_in_%_of_r²SCAN's_distance": {"ZBL": 26.2, "Kr–C": 12.8, "Molière": 14.1}, "of_the_methods_but_Hartree–Fock": {"spread_in_%_of_r²SCAN's_distance": 3.5, "against_ZBL": "all stop the atoms closer together"}}, {"energy_eV": 10, "distance_Å": {"r²SCAN": 1.59, "LDA": 1.576, "PBE0": 1.603, "ωB97M-V": 1.608, "Hartree–Fock": 1.64, "MP2": 1.597, "CCSD(T)": 1.602, "ZBL": 1.843, "Kr–C": 1.711, "Molière": 1.755}, "formulas'_errors_in_%_of_r²SCAN's_distance": {"ZBL": 15.9, "Kr–C": 7.6, "Molière": 10.3}, "of_the_methods_but_Hartree–Fock": {"spread_in_%_of_r²SCAN's_distance": 2.0, "against_ZBL": "all stop the atoms closer together"}}, {"energy_eV": 30, "distance_Å": {"r²SCAN": 1.361, "LDA": 1.353, "PBE0": 1.366, "ωB97M-V": 1.369, "Hartree–Fock": 1.381, "MP2": 1.364, "CCSD(T)": 1.366, "ZBL": 1.491, "Kr–C": 1.423, "Molière": 1.482}, "formulas'_errors_in_%_of_r²SCAN's_distance": {"ZBL": 9.5, "Kr–C": 4.6, "Molière": 8.9}, "of_the_methods_but_Hartree–Fock": {"spread_in_%_of_r²SCAN's_distance": 1.1, "against_ZBL": "all stop the atoms closer together"}}, {"energy_eV": 100, "distance_Å": {"r²SCAN": 1.098, "LDA": 1.094, "PBE0": 1.1, "ωB97M-V": 1.101, "Hartree–Fock": 1.105, "MP2": 1.101, "CCSD(T)": 1.101, "ZBL": 1.155, "Kr–C": 1.123, "Molière": 1.193}, "formulas'_errors_in_%_of_r²SCAN's_distance": {"ZBL": 5.2, "Kr–C": 2.3, "Molière": 8.7}, "of_the_methods_but_Hartree–Fock": {"spread_in_%_of_r²SCAN's_distance": 0.7, "against_ZBL": "all stop the atoms closer together"}}, {"energy_eV": 300, "distance_Å": {"r²SCAN": 0.852, "LDA": 0.851, "PBE0": 0.853, "ωB97M-V": 0.853, "Hartree–Fock": 0.854, "MP2": 0.854, "CCSD(T)": 0.854, "ZBL": 0.888, "Kr–C": 0.87, "Molière": 0.941}, "formulas'_errors_in_%_of_r²SCAN's_distance": {"ZBL": 4.2, "Kr–C": 2.1, "Molière": 10.4}, "of_the_methods_but_Hartree–Fock": {"spread_in_%_of_r²SCAN's_distance": 0.4, "against_ZBL": "all stop the atoms closer together"}}, {"energy_eV": 1000, "distance_Å": {"r²SCAN": 0.618, "LDA": 0.617, "PBE0": 0.617, "ωB97M-V": 0.618, "Hartree–Fock": 0.618, "ZBL": 0.637, "Kr–C": 0.627, "Molière": 0.683}, "formulas'_errors_in_%_of_r²SCAN's_distance": {"ZBL": 3.2, "Kr–C": 1.5, "Molière": 10.6}, "of_the_methods_but_Hartree–Fock": {"spread_in_%_of_r²SCAN's_distance": 0.2, "against_ZBL": "all stop the atoms closer together"}}, {"energy_eV": 3000, "distance_Å": {"r²SCAN": 0.4468, "LDA": 0.4462, "PBE0": 0.4467, "ωB97M-V": 0.4468, "Hartree–Fock": 0.447, "ZBL": 0.4482, "Kr–C": 0.4426, "Molière": 0.4722}, "formulas'_errors_in_%_of_r²SCAN's_distance": {"ZBL": 0.3, "Kr–C": -0.9, "Molière": 5.7}, "of_the_methods_but_Hartree–Fock": {"spread_in_%_of_r²SCAN's_distance": 0.1, "against_ZBL": "all stop the atoms closer together"}}]}, "momentum_transfer_cross_section": {"about": "The classical scattering integral of 1 − cos θ over the impact area, at that energy in the centre-of-mass frame, by our own quadrature. A calculated curve counts only where it's positive, so the pair's attraction is left out. The nuclear stopping is the energy that the moving atom loses to one at rest, integrated over the impact area, and so is that area times half its loss in a head-on collision. It's for the elements' mean masses, and leaves out electronic stopping.", "values": [{"energy_eV": 100, "area_Å²": {"r²SCAN": 4.35, "LDA": 4.32, "PBE0": 4.37, "ωB97M-V": 4.38, "Hartree–Fock": 4.41, "MP2": 4.37, "CCSD(T)": 4.38, "ZBL": 4.88, "Kr–C": 4.59, "Molière": 5.1}, "formulas'_errors_in_%_of_r²SCAN's_area": {"ZBL": 12.2, "Kr–C": 5.4, "Molière": 17.2}, "nuclear_stopping": {"Cu on Cd": {"energy_in_the_laboratory_eV": 157, "eV_Å²": {"r²SCAN": 314.0, "ZBL": 353.0}}, "Cd on Cu": {"energy_in_the_laboratory_eV": 277, "eV_Å²": {"r²SCAN": 556.0, "ZBL": 624.0}}}}, {"energy_eV": 300, "area_Å²": {"r²SCAN": 2.74, "LDA": 2.73, "PBE0": 2.74, "ωB97M-V": 2.75, "Hartree–Fock": 2.75, "MP2": 2.75, "CCSD(T)": 2.75, "ZBL": 2.96, "Kr–C": 2.84, "Molière": 3.28}, "formulas'_errors_in_%_of_r²SCAN's_area": {"ZBL": 8.1, "Kr–C": 3.6, "Molière": 19.6}, "nuclear_stopping": {"Cu on Cd": {"energy_in_the_laboratory_eV": 470, "eV_Å²": {"r²SCAN": 594.0, "ZBL": 642.0}}, "Cd on Cu": {"energy_in_the_laboratory_eV": 831, "eV_Å²": {"r²SCAN": 1050.0, "ZBL": 1140.0}}}}, {"energy_eV": 1000, "area_Å²": {"r²SCAN": 1.48, "LDA": 1.47, "PBE0": 1.47, "ωB97M-V": 1.48, "Hartree–Fock": 1.47, "ZBL": 1.58, "Kr–C": 1.53, "Molière": 1.82}, "formulas'_errors_in_%_of_r²SCAN's_area": {"ZBL": 7.4, "Kr–C": 3.9, "Molière": 23.2}, "nuclear_stopping": {"Cu on Cd": {"energy_in_the_laboratory_eV": 1565, "eV_Å²": {"r²SCAN": 1070.0, "ZBL": 1140.0}}, "Cd on Cu": {"energy_in_the_laboratory_eV": 2769, "eV_Å²": {"r²SCAN": 1880.0, "ZBL": 2020.0}}}}, {"energy_eV": 3000, "area_Å²": {"r²SCAN": 0.796, "LDA": 0.794, "PBE0": 0.795, "ωB97M-V": 0.796, "Hartree–Fock": 0.796, "ZBL": 0.818, "Kr–C": 0.796, "Molière": 0.93}, "formulas'_errors_in_%_of_r²SCAN's_area": {"ZBL": 2.8, "Kr–C": 0.1, "Molière": 16.9}, "nuclear_stopping": {"Cu on Cd": {"energy_in_the_laboratory_eV": 4696, "eV_Å²": {"r²SCAN": 1720.0, "ZBL": 1770.0}}, "Cd on Cu": {"energy_in_the_laboratory_eV": 8307, "eV_Å²": {"r²SCAN": 3050.0, "ZBL": 3140.0}}}}]}, "electronic_states": {"about": "In r²SCAN. The screening is the energy as a share of the bare nuclei's repulsion. The spin is the excess of electrons with one spin over those with the other, or 2S. Where S² is well over S(S + 1), the determinant mixes several spin states, and its spin needn't be the true ground state's. Other methods' spins are given where their lowest configuration's differs. A dipole is positive if the second atom's end is. The next configuration's energy is over the lowest's, and is given only where one that was run lies within 1 eV. It has to differ in its numbers of σ, π, δ or φ electrons, or of doubly filled orbitals.", "values": [{"distance_Å": 0.3, "screening": 0.13, "electrons": "30 σ, 32 π, 12 δ, 3 φ", "spin": 1, "S²": 0.75, "highest_filled_level_eV": -2.71, "dipole_D": 0.75, "starts_tried": 16}, {"distance_Å": 0.35, "screening": 0.102, "electrons": "30 σ, 35 π, 12 δ", "spin": 1, "S²": 0.76, "highest_filled_level_eV": -5.19, "dipole_D": 0.22, "starts_tried": 9}, {"distance_Å": 0.4, "screening": 0.0813, "electrons": "30 σ, 35 π, 12 δ", "spin": 1, "S²": 0.76, "highest_filled_level_eV": -6.37, "dipole_D": 1.3, "next_configuration_eV": 0.18, "starts_tried": 9}, {"distance_Å": 0.45, "screening": 0.0659, "electrons": "30 σ, 35 π, 12 δ", "spin": 1, "S²": 0.79, "highest_filled_level_eV": -5.49, "dipole_D": 2.78, "spin_in_other_methods": {"Hartree–Fock": 3}, "next_configuration_eV": 0.27, "starts_tried": 13}, {"distance_Å": 0.5, "screening": 0.0527, "electrons": "31 σ, 34 π, 12 δ", "spin": 3, "S²": 3.76, "highest_filled_level_eV": -5.1, "dipole_D": -0.82, "spin_in_other_methods": {"LDA": 1, "PBE0": 1, "ωB97M-V": 1}, "next_configuration_eV": 0.02, "starts_tried": 11}, {"distance_Å": 0.6, "screening": 0.0332, "electrons": "32 σ, 33 π, 12 δ", "spin": 1, "S²": 0.76, "highest_filled_level_eV": -4.03, "dipole_D": -0.77, "starts_tried": 10}, {"distance_Å": 0.7, "screening": 0.022, "electrons": "32 σ, 33 π, 12 δ", "spin": 1, "S²": 0.76, "highest_filled_level_eV": -4.38, "dipole_D": -0.49, "next_configuration_eV": 0.73, "starts_tried": 9}, {"distance_Å": 0.8, "screening": 0.0153, "electrons": "31 σ, 34 π, 12 δ", "spin": 3, "S²": 3.76, "highest_filled_level_eV": -5.25, "dipole_D": -0.51, "spin_in_other_methods": {"LDA": 1, "PBE0": 1, "ωB97M-V": 1, "MP2": 1, "CCSD(T)": 1}, "next_configuration_eV": 0.14, "starts_tried": 11}, {"distance_Å": 0.9, "screening": 0.0108, "electrons": "31 σ, 34 π, 12 δ", "spin": 3, "S²": 3.76, "highest_filled_level_eV": -5.63, "dipole_D": -0.03, "next_configuration_eV": 0.7, "starts_tried": 11}, {"distance_Å": 1.0, "screening": 0.00769, "electrons": "31 σ, 34 π, 12 δ", "spin": 3, "S²": 3.76, "highest_filled_level_eV": -5.5, "dipole_D": -0.04, "next_configuration_eV": 0.5, "starts_tried": 13}, {"distance_Å": 1.1, "screening": 0.00543, "electrons": "32 σ, 33 π, 12 δ", "spin": 1, "S²": 0.76, "highest_filled_level_eV": -4.35, "dipole_D": -0.47, "spin_in_other_methods": {"Hartree–Fock": 3}, "next_configuration_eV": 0.31, "starts_tried": 13}, {"distance_Å": 1.2, "screening": 0.00377, "electrons": "32 σ, 33 π, 12 δ", "spin": 1, "S²": 0.77, "highest_filled_level_eV": -3.72, "dipole_D": -0.67, "spin_in_other_methods": {"Hartree–Fock": 3}, "next_configuration_eV": 0.16, "starts_tried": 18}, {"distance_Å": 1.3, "screening": 0.00258, "electrons": "33 σ, 32 π, 12 δ", "spin": 1, "S²": 0.76, "highest_filled_level_eV": -3.68, "dipole_D": 0.37, "next_configuration_eV": 0.32, "starts_tried": 16}, {"distance_Å": 1.4, "screening": 0.00175, "electrons": "33 σ, 32 π, 12 δ", "spin": 1, "S²": 0.76, "highest_filled_level_eV": -3.78, "dipole_D": 0.4, "next_configuration_eV": 0.65, "starts_tried": 10}, {"distance_Å": 1.5, "screening": 0.00117, "electrons": "33 σ, 32 π, 12 δ", "spin": 1, "S²": 0.76, "highest_filled_level_eV": -3.87, "dipole_D": 0.42, "next_configuration_eV": 0.92, "starts_tried": 7}, {"distance_Å": 1.6, "screening": 0.00076, "electrons": "33 σ, 32 π, 12 δ", "spin": 1, "S²": 0.76, "highest_filled_level_eV": -3.95, "dipole_D": 0.43, "starts_tried": 6}, {"distance_Å": 1.8, "screening": 0.000279, "electrons": "33 σ, 32 π, 12 δ", "spin": 1, "S²": 0.77, "highest_filled_level_eV": -4.11, "dipole_D": 0.45, "starts_tried": 9}, {"distance_Å": 2.0, "screening": 4.82e-05, "electrons": "33 σ, 32 π, 12 δ", "spin": 1, "S²": 0.77, "highest_filled_level_eV": -4.23, "dipole_D": 0.51, "starts_tried": 13}, {"distance_Å": 2.2, "screening": -5.55e-05, "electrons": "33 σ, 32 π, 12 δ", "spin": 1, "S²": 0.77, "highest_filled_level_eV": -4.34, "dipole_D": 0.6, "starts_tried": 13}, {"distance_Å": 2.4, "screening": -9.42e-05, "electrons": "33 σ, 32 π, 12 δ", "spin": 1, "S²": 0.77, "highest_filled_level_eV": -4.43, "dipole_D": 0.72, "starts_tried": 13}]}, "convergence_with_the_basis": [{"distance_Å": 0.45, "r²SCAN_eV": {"double_zeta": 2983.4, "triple_zeta": 2937.5, "quadruple_zeta": 2928.9}, "triple_over_quadruple_in_%": 0.3}, {"distance_Å": 0.9, "r²SCAN_eV": {"double_zeta": 245.5, "triple_zeta": 241.4, "quadruple_zeta": 240.7}, "triple_over_quadruple_in_%": 0.3}, {"distance_Å": 1.4, "r²SCAN_eV": {"double_zeta": 25.28, "triple_zeta": 25.02, "quadruple_zeta": 24.97}, "triple_over_quadruple_in_%": 0.2}, {"distance_Å": 1.8, "r²SCAN_eV": {"double_zeta": 3.177, "triple_zeta": 3.106, "quadruple_zeta": 3.094}, "triple_over_quadruple_in_%": 0.4}], "against_VASP": {"about": "How close VASP's PAW files can come. These are other runs than those above: r²SCAN without spin and with Fermi smearing of 0.3 eV, for the pair and its atoms, so that both codes treat spin and occupations alike. The values are free energies. VASP had its PBE-made files, a cubic box of 11 Å and the stated cutoff. Its error is against PySCF with all electrons, and includes those of its frozen cores, its overlapping spheres, its cutoff and its box, and that of PySCF's basis. The box's reached 3.5% in tests with Cs, at 3 eV. VASP's error is given as a percentage only where the all-electron repulsion is over 3 eV. A null is a run that didn't converge or finish, as VASP's may not where its spheres overlap far.", "values": [{"distance_Å": 1.0, "all_electrons_eV": 154.4, "VASP_eV": {"Cu and Cd at 400 eV": 107.7, "Cu_pv and Cd at 400 eV": 159.9, "Cu_sv_GW and Cd_sv_GW at 900 eV": 171.9}, "error_in_%": {"Cu and Cd at 400 eV": -30.2, "Cu_pv and Cd at 400 eV": 3.6, "Cu_sv_GW and Cd_sv_GW at 900 eV": 11.4}}, {"distance_Å": 1.1, "all_electrons_eV": 98.75, "VASP_eV": {"Cu and Cd at 400 eV": 68.28, "Cu_pv and Cd at 400 eV": 98.31, "Cu_sv_GW and Cd_sv_GW at 900 eV": 102.4}, "error_in_%": {"Cu and Cd at 400 eV": -30.9, "Cu_pv and Cd at 400 eV": -0.5, "Cu_sv_GW and Cd_sv_GW at 900 eV": 3.7}}, {"distance_Å": 1.2, "all_electrons_eV": 62.73, "VASP_eV": {"Cu and Cd at 400 eV": 44.68, "Cu_pv and Cd at 400 eV": 61.6, "Cu_sv_GW and Cd_sv_GW at 900 eV": 63.07}, "error_in_%": {"Cu and Cd at 400 eV": -28.8, "Cu_pv and Cd at 400 eV": -1.8, "Cu_sv_GW and Cd_sv_GW at 900 eV": 0.5}}, {"distance_Å": 1.3, "all_electrons_eV": 39.68, "VASP_eV": {"Cu and Cd at 400 eV": 30.1, "Cu_pv and Cd at 400 eV": 39.33, "Cu_sv_GW and Cd_sv_GW at 900 eV": 39.58}, "error_in_%": {"Cu and Cd at 400 eV": -24.1, "Cu_pv and Cd at 400 eV": -0.9, "Cu_sv_GW and Cd_sv_GW at 900 eV": -0.2}}, {"distance_Å": 1.4, "all_electrons_eV": 25.0, "VASP_eV": {"Cu and Cd at 400 eV": 20.59, "Cu_pv and Cd at 400 eV": 25.34, "Cu_sv_GW and Cd_sv_GW at 900 eV": 24.97}, "error_in_%": {"Cu and Cd at 400 eV": -17.6, "Cu_pv and Cd at 400 eV": 1.4, "Cu_sv_GW and Cd_sv_GW at 900 eV": -0.1}}, {"distance_Å": 1.5, "all_electrons_eV": 15.62, "VASP_eV": {"Cu and Cd at 400 eV": 14.01, "Cu_pv and Cd at 400 eV": 16.26, "Cu_sv_GW and Cd_sv_GW at 900 eV": 15.65}, "error_in_%": {"Cu and Cd at 400 eV": -10.3, "Cu_pv and Cd at 400 eV": 4.1, "Cu_sv_GW and Cd_sv_GW at 900 eV": 0.2}}, {"distance_Å": 1.6, "all_electrons_eV": 9.577, "VASP_eV": {"Cu and Cd at 400 eV": 9.275, "Cu_pv and Cd at 400 eV": 10.2, "Cu_sv_GW and Cd_sv_GW at 900 eV": 9.617}, "error_in_%": {"Cu and Cd at 400 eV": -3.1, "Cu_pv and Cd at 400 eV": 6.5, "Cu_sv_GW and Cd_sv_GW at 900 eV": 0.4}}, {"distance_Å": 1.8, "all_electrons_eV": 3.161, "VASP_eV": {"Cu and Cd at 400 eV": 3.397, "Cu_pv and Cd at 400 eV": 3.463, "Cu_sv_GW and Cd_sv_GW at 900 eV": 3.172}, "error_in_%": {"Cu and Cd at 400 eV": 7.5, "Cu_pv and Cd at 400 eV": 9.6, "Cu_sv_GW and Cd_sv_GW at 900 eV": 0.4}}, {"distance_Å": 2.0, "all_electrons_eV": 0.524, "VASP_eV": {"Cu and Cd at 400 eV": 0.643, "Cu_pv and Cd at 400 eV": 0.635, "Cu_sv_GW and Cd_sv_GW at 900 eV": 0.528}}, {"distance_Å": 2.2, "all_electrons_eV": -0.485, "VASP_eV": {"Cu and Cd at 400 eV": -0.435, "Cu_pv and Cd at 400 eV": -0.44, "Cu_sv_GW and Cd_sv_GW at 900 eV": -0.481}}]}, "run_times": ["a free atom's levels in PySCF, in r²SCAN and then Hartree–Fock, to choose its frozen core, 2 runs (1 atoms): 3 s each on 16 vCPUs (AMD EPYC).", "all-electron runs of a free atom in PySCF: a search of its configurations in r²SCAN, and then LDA, PBE0, ωB97M-V, Hartree–Fock, MP2 and CCSD(T), 2 runs (1 atoms): 19 to 24 s each on 16 vCPUs (AMD EPYC, Intel Xeon).", "all-electron runs of the pair at each distance in PySCF: a search of its configurations in r²SCAN, and then LDA, PBE0, ωB97M-V, Hartree–Fock, MP2 and CCSD(T) (2 atoms): 1,847 s on 32 vCPUs (AMD EPYC).", "a search of the pair's configurations, in all-electron Hartree–Fock in PySCF (2 atoms): 1,685 s on 16 vCPUs (AMD EPYC).", "all-electron runs of a free atom in PySCF, from each high-spin filling of its s and d orbitals: r²SCAN, LDA, PBE0, ωB97M-V, Hartree–Fock, MP2 and CCSD(T) (1 atoms): 27 s on 16 vCPUs (AMD EPYC).", "all-electron r²SCAN single points without spin in PySCF, of the pair and its atoms (2 atoms): 178 s on 16 vCPUs (AMD EPYC)."]}